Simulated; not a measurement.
{"formula": "ZrPd6Cu5", "space_group": "Cmmm", "property": "electric field gradients and quadrupole couplings", "method": {"name": "r²SCAN", "program": "our DFT code", "known_error": "In our tests on 74 crystals, 83 quadrupole couplings of various elements lay typically 10% from the measured ones, and within 25% four times in five, though small ones can be far off."}, "notes": ["The gradients are for atoms at rest. Vzz is the tensor's principal value of largest size. A coupling is the size of eQVzz/h, for the isotope's tabulated quadrupole moment Q (Stone, IAEA, INDC(NDS)-0833, 2021). A site's number counts its element's sites in the structure's order."], "caution": "Some of these results are doubtful; see the notes after them.", "structure": {"cell": {"a": 4.024, "b": 12.008, "c": 6.951}, "sites": [["Zr", "2a", 0, 0, 0], ["Pd", "4l", 0, 0.5, 0.258], ["Pd", "8n", 0, 0.1687, 0.2575], ["Cu", "2d", 0, 0, 0.5], ["Cu", "4i", 0, 0.3273, 0], ["Cu", "4j", 0, 0.3361, 0.5]], "relaxed_in": "r²SCAN", "starting_structure": "a calculated one from the Alexandria database"}, "values": {"sites": {"Zr": {"Vzz_1e21_V_per_m2": 1.38, "asymmetry": 0.4, "isotope": "91Zr", "quadrupole_coupling_size_MHz": 5.89, "highest_NQR_line_MHz": 1.72}, "Pd1": {"Vzz_1e21_V_per_m2": -7.62, "asymmetry": 0.75, "isotope": "105Pd", "quadrupole_coupling_size_MHz": 122, "highest_NQR_line_MHz": 33.5}, "Pd2": {"Vzz_1e21_V_per_m2": 7.72, "asymmetry": 0.25, "isotope": "105Pd", "quadrupole_coupling_size_MHz": 123, "highest_NQR_line_MHz": 36.5}, "Cu1": {"Vzz_1e21_V_per_m2": 0.25, "asymmetry": 0.98, "isotope": "63Cu", "quadrupole_coupling_size_MHz": 1.32, "highest_NQR_line_MHz": 0.76}, "Cu2": {"Vzz_1e21_V_per_m2": -2.15, "asymmetry": 0.28, "Vzz_axis": "along c", "isotope": "63Cu", "quadrupole_coupling_size_MHz": 11.4, "highest_NQR_line_MHz": 5.78}, "Cu3": {"Vzz_1e21_V_per_m2": -1.11, "asymmetry": 0.83, "Vzz_axis": "along c", "isotope": "63Cu", "quadrupole_coupling_size_MHz": 5.91, "highest_NQR_line_MHz": 3.27}}}, "ground_state": {"method": "r²SCAN", "program": "our DFT code", "energy_above_hull_meV_per_atom": 28, "magnetic_order": "none"}, "notes_on_the_results": {"notes": ["By Löwdin's projections, Cu1's d orbitals hold 9.79 electrons, and dxy + dx²−y² − (dxz + dyz)/2 − dz² is −0.03, with z along the axis of Vzz; Cu2's d orbitals hold 9.75 electrons, and dxy + dx²−y² − (dxz + dyz)/2 − dz² is −0.01, with z along the axis of Vzz; Cu3's d orbitals hold 9.79 electrons, and dxy + dx²−y² − (dxz + dyz)/2 − dz² is 0.00, with z along the axis of Vzz. These counts move charge from anions to cations, so they compare only between sites with like neighbours, and to about 0.03 electron. A positive imbalance makes Vzz more positive, but uneven p orbitals, which aren't counted, often outweigh it.", "The gradient at Pd1 and Pd2 is what is left of large parts that cancel. In our repeats of gradients over 0.3 × 10²¹ V/m² that passed our other checks, our DFT code's and VASP's sizes differed by over a quarter at 3 of 36 sites of Pd and 12 of 55 of Pt.", "At Zr, Pd1 and Pd2, a coarser mesh of k-points may change the gradient by up to a quarter, or by 0.04 × 10²¹ V/m² where it is small.", "Where the asymmetry is near 1, Vzz's sign and axis say little."]}, "run_times": {"this_property": ["Our DFT code, r²SCAN single point with electric field gradients (12 atoms, 1,120 k-points): 29 s on 16 vCPUs (AMD EPYC).", "Our DFT code, r²SCAN single point with electric field gradients (12 atoms, 480 k-points): 46 s on 4 vCPUs (AMD EPYC).", "Our DFT code, r²SCAN single point (12 atoms, 480 k-points): 66 s on 4 vCPUs (AMD EPYC).", "Together these used 15 vCPU-minutes."]}}